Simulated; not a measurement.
{"formula": "LaSc2Rh", "space_group": "P4/mmm", "property": "electric field gradients and quadrupole couplings", "method": {"name": "r²SCAN", "program": "dft", "known_error": "In our tests on 74 crystals, 83 quadrupole couplings of various elements lay typically 10% from the measured ones, and within 25% four times in five, though small ones can be far off."}, "notes": ["The gradients are for atoms at rest. Vzz is the tensor's principal value of largest size. A coupling is the size of eQVzz/h, for the isotope's tabulated quadrupole moment Q (Stone, IAEA, INDC(NDS)-0833, 2021)."], "caution": "Some of these results are doubtful; see the notes after them.", "values": {"sites": {"La": {"Vzz_1e21_V_per_m2": -16.2, "asymmetry": 0.0, "isotope": "139La", "quadrupole_coupling_size_MHz": 80.6, "highest_NQR_line_MHz": 17.3}, "Sc": {"Vzz_1e21_V_per_m2": 0.28, "asymmetry": 0.0, "Vzz_axis": "along c (towards a neighbouring Sc)", "isotope": "45Sc", "quadrupole_coupling_size_MHz": 1.51, "highest_NQR_line_MHz": 0.323}, "Rh": {"Vzz_1e21_V_per_m2": 0.34, "asymmetry": 0.0}}}, "structure": {"cell": {"a": 3.295, "c": 8.631}, "sites": [["La", "1a", 0, 0, 0], ["Sc", "2h", 0.5, 0.5, 0.3227], ["Rh", "1b", 0, 0, 0.5]], "relaxed_in": "r²SCAN", "starting_structure": "a calculated one from the Alexandria database"}, "ground_state": {"method": "r²SCAN", "program": "dft", "energy_above_hull_meV_per_atom": 74, "magnetic_order": "none"}, "notes_on_the_results": {"notes": ["At La and Rh, a coarser mesh of k-points may change the gradient by up to a quarter, or by 0.04 × 10²¹ V/m² where it is small."]}, "run_times": {"this_property": ["r²SCAN single point with electric field gradients (4 atoms, 10,368 k-points): 8 s on 16 vCPUs (AMD EPYC).", "r²SCAN single point with electric field gradients (4 atoms, 4,332 k-points): 43 s on 4 vCPUs (Intel Xeon).", "Together these used 5.0 vCPU-minutes."]}}